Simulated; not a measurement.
{"fragment": "SiH(CH3)3", "formula": "SiC3H10", "covered_by": "F*, 12 in the cell, or 10.7 a nm²", "face": "Mo(110)", "about": "Part of a network of reactions for the thermal atomic layer deposition of Mo on itself. The slab was cut from the crystal at rev-vdW-DF2's lattice (a = 3.149 Å), and is 6.7 Å thick, with its lowest 50% of atoms held. In rev-vdW-DF2's tests of this slab with Cl, CO and an adatom, a finer k-mesh than the energies' moved an energy of adsorption by up to 0.03 eV (1.5%), a wider cell (where the site was the same) by 0.02 eV (0.8%), and more held layers by 0.02 eV (0.9%), where the percentages are of those energies' mean size. ", "method": "Plane-wave PAW DFT in our DFT code. rev-vdW-DF2 made the structures and vibrations, from starts that learned potentials proposed, and r²SCAN+rVV10, optB88-vdW and RPBE are single points on those structures. optB88-vdW is close kin to rev-vdW-DF2, so their agreement shows little. RPBE has no dispersion, so it binds large fragments too weakly, to the slab and to each other. A star marks what is adsorbed. Energies are electronic, with no zero-point energy unless they say so. PET-MAD ran with D3 dispersion. The slab is Mo64, with its lowest 32 atoms held, in a cell of 1.12 nm² by 25 Å, with a dipole correction. Its k-mesh is 2×2 shifted for structures and 3×3 for energies, which are extrapolated from a Gaussian smearing of 0.2 eV. Each energy had a search for lower electronic states. rev-vdW-DF2's also tested for a magnet, and the other methods have spin only where it found one. In a bond or a structure the slab's atoms are marked (s) and the layer's (l), and z is from the slab's highest atom under the layer alone. Atoms count as bonded within 1.22 times the sum of their covalent radii plus 0.1 Å, and hollows of different stacking aren't told apart. Wavenumbers are with the slab held still, so by the reduced mass the stretch of a bond to one of its atoms is too low, by up to about half where that atom is much the lighter. The layer is held still too, so the stretch of a heavy atom's bond to one of its light atoms can be several times too low. The layer's copies are spectators, and whatever the equation names is added to them. Every structure has that same count, which stay whole on the slab but are arranged anew, and its energy is taken against the layer alone, as its own search arranged it, which needn't be the lowest way. What is added can squeeze the spectators into the rest of a small cell, which can cost more than on a wide face at this coverage. Only a metal atom that is added, bare or in a complex, may bond to spectators, and not if one of its ligands is their like. Any other bond to one counts as another species, and so as another step. Whether such a layer would form, or last at a process's temperature, isn't tested here.", "the_layer_alone_in_rev-vdW-DF2": {"copies_by_their_bonds": {"F to 3 Mo": 8, "F to 2 Mo": 4}}, "known_errors": ["Against 9 binding energies of H, O and small molecules on Ru, Rh and Ir, derived from measurements, the mean absolute error was 0.33 eV (29% of the mean size) in rev-vdW-DF2, 0.49 (43%) in r²SCAN+rVV10, 0.33 (29%) in optB88-vdW and 0.29 (25%) in RPBE. In rev-vdW-DF2, all of them were too strong. RPBE's error is mostly that of NH₃ and two alkanes, which it binds too weakly or not at all. In rev-vdW-DF2, 7 differences between them of over 0.2 eV (0.61 on average) were 25% off, and 100% had the right sign. So rev-vdW-DF2 missed our pass mark (0.2 eV and 25%, with differences under 50% off and 85% right in sign). Trends between faces are barely tested. No measured case had a halogen, a precursor or a large ligand, or was on Mo or a compound.", "That check is of clean faces. Among spectators only two values were checked, water's binding among O on Ru and CO's barrier to burning among O on Rh (with 0.44 of a layer, against the measured 0.5), and the mean absolute error was 0.18 eV (20% of the mean size) in rev-vdW-DF2, 0.33 (37%) in r²SCAN+rVV10, 0.18 (21%) in optB88-vdW and 0.27 (30%) in RPBE. These are too few for a pass.", "A lower arrangement may exist. A fragment that is no step's reactant has seldom had such a start.", "Of 161 random states and tops on covered faces, a search twice as long from another seed found one lower by over 0.1 eV for 29 (18%), by 1.12 eV at most, and only a higher one for 25. It found one for 1 of the 2 that had none.", "In 14 random cases with no spin in the narrower cells, VASP's r²SCAN+rVV10 gave the saddles' heights over their two ends within 0.008 eV of this program's on average (1.0% of their mean size), and 0.04 eV at worst."], "search": "The learned potential PET-MAD relaxed 56 starts, and then 32 changes to the lowest. The starts brought the free molecule down onto the layer or into a hole in it, or took its poses from the clean face, so a lower form may lie behind a barrier. Another learned potential relaxed the lowest again. DFT relaxed 7 of the proposed structures. The given state is from one that was taken from the path of a step.", "reaction": "SiH(CH3)3(g) → SiH(CH3)3*", "its_energy_eV": {"covered": {"rev-vdW-DF2": -1.12, "r²SCAN+rVV10": -1.06, "optB88-vdW": -1.25, "RPBE": -0.3, "range": "0.95 eV, 102% of their mean size (0.19 eV without RPBE)", "signs": "agree"}}, "in_rev-vdW-DF2": {"bonded": "H to 1 Mo", "bonds_to_the_slab_Å": {"H6–Mo(s)": [1.91]}, "own_bonds_Å": {"C1–Si5": 1.87, "Si5–H6": 1.6, "Si5–C7": 1.87, "Si5–C11": 1.86}, "bader_charge_e": 0.17, "bader_charges_e": {"C1": -0.75, "Si5": 2.72, "C7": -0.73, "C11": -0.76}, "work_function_eV": {"the_layer_alone": 5.59, "with_it": 5.05}, "wavenumbers_cm-1": "48 59 64 96 135 146 176 193 196 206 221 248 535 597 641 676 696 710 765 787 834 850 853 1241 1241 1251 1391 1399 1402 1406 1407 1421 1840 2934 2941 2943 3011 3016 3017 3044 3047 3053", "to_the_nearest_spectators_Å": ["H14–F(l) 2.38", "H3–F(l) 2.43", "H2–F(l) 2.47"], "structure_Å": "C1 0.00 0.00 3.55; H2 -0.84 0.51 3.06; H3 0.00 -1.06 3.24; H4 -0.19 0.03 4.63; Si5 1.64 0.84 3.27; H6 2.06 0.67 1.73; C7 3.05 -0.10 4.07; H8 4.01 0.40 3.91; H9 2.85 -0.15 5.15; H10 3.12 -1.13 3.69; C11 1.61 2.64 3.73; H12 1.50 2.70 4.82; H13 2.53 3.16 3.46; H14 0.75 3.17 3.28; Mo(s) 1.78 1.12 -0.11; F(l) 0.39 4.76 1.55; F(l) 1.02 -2.22 1.36; F(l) -1.34 2.42 1.57"}, "notes": ["So that value says nothing of the layer's effect, and isn't given."], "run_times": ["a search for a fragment's layers with the learned potential PET-MAD (90 atoms): 5,253 s on 16 vCPUs (AMD EPYC).", "anneals by molecular dynamics, and relaxations with a learned potential, and not DFT (76 atoms): 202 s on one shared H100.", "relaxations with a learned potential, and not DFT, 2 runs (76 to 90 atoms): 2 s each on one shared H100.", "rev-vdW-DF2 relaxation of a slab in our DFT code, 12 runs (76 to 90 atoms): 38 to 899 s each on 16 vCPUs (AMD EPYC, Intel Xeon).", "rev-vdW-DF2 single point on a slab in our DFT code, with a search for lower electronic states, 4 runs (76 to 90 atoms): 30 to 388 s each on 16 vCPUs (AMD EPYC).", "a search for a fragment's poses with the learned potential PET-MAD (78 atoms): 502 s on 16 vCPUs (Intel Xeon).", "a search for a fragment's poses among spectators with the learned potential PET-MAD (90 atoms): 360 s on 16 vCPUs (AMD EPYC).", "r²SCAN+rVV10 single point on a slab in our DFT code, with a search for lower electronic states, 2 runs (76 to 90 atoms): 131 to 163 s each on 16 vCPUs (AMD EPYC).", "optB88-vdW single point on a slab in our DFT code, with a search for lower electronic states, 2 runs (76 to 90 atoms): 52 to 73 s each on 16 vCPUs (AMD EPYC).", "RPBE single point on a slab in our DFT code, with a search for lower electronic states, 2 runs (76 to 90 atoms): 49 to 64 s each on 16 vCPUs (AMD EPYC).", "rev-vdW-DF2 force constants of an adsorbate by finite differences in our DFT code, 3 runs (90 atoms): 308 to 545 s each on 16 vCPUs (AMD EPYC)."]}